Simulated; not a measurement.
{"formula": "NpSi2", "space_group": "I4_1/amd", "property": "Bader charges", "method": {"name": "r²SCAN, with Bader's analysis of the density", "program": "our DFT code", "known_error": "In our tests on over 100 crystals, our DFT code's and VASP's mean charges of an element differed by 0.01 e in the median, and by about 0.3 e at most, in perchlorates, where our DFT code's match a calculation with all the electrons."}, "notes": ["A Bader charge is not an oxidation state: in a salt it's usually smaller, and in an alloy it also counts how the atoms share the space.", "Our own script averages the atoms' charges, and gives any maximum of the density on a bond between two like atoms of a non-metal or metalloid to those atoms.", "Electrons between the atoms, as in an electride, count as an atom's unless the density has a maximum there.", "The values leave out spin–orbit coupling.", "The remaining notes are on the crystal's structure and ground state.", "A partly filled 5f shell has several states in r²SCAN, and a calculation can end in one that is up to 0.1 eV per atom above the lowest, with another gap and another ranking of the magnetic orders. In our tests, r²SCAN's volumes for metals with moments on uranium, plutonium or americium ran from 6% too small to 15% too large.", "The ground state's moments on neptunium are the spins alone, without the orbital moments that spin–orbit coupling brings. The real moments on neptunium, and their order, may be quite different, and in many such metals they vanish.", "DFT can miss strong correlation in the 5f bands of neptunium, so the real states at the Fermi level may be quite different.", "r²SCAN can give a metal moments that are too large, or that the real one lacks, and can choose the wrong order."], "caution": "The crystal's structure or ground state is in some doubt; see the notes after the results.", "values": {"mean_charges_e": {"Np": 1.32, "Si": -0.66}, "mean_basin_volumes_Å3": {"Np": 20.8, "Si": 18.1}}, "structure": {"origin_choice": 2, "cell": {"a": 4.01, "c": 14.166}, "sites": [["Np", "4a", 0, 0.75, 0.125], ["Si", "8e", 0, 0.25, 0.2919]], "relaxed_in": "r²SCAN", "starting_structure": "a calculated one from the Materials Project"}, "ground_state": {"method": "r²SCAN", "program": "our DFT code", "energy_above_hull_meV_per_atom": 0, "magnetic_order": "antiferromagnetic"}, "notes_on_the_results": {"notes": ["The remaining notes are on the crystal's structure and ground state.", "In its magnetic order, a distortion strains the crystal by up to 0.4% and shifts atoms by up to 0.06 Å, which is averaged out in the structure that is given."]}, "run_times": {"this_property": ["Our DFT code, r²SCAN single point with Bader charges (12 atoms, 420 k-points, spin-polarised): 1.7 min on 16 vCPUs (AMD EPYC)."]}}